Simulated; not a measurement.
{"formula": "YFePd6", "space_group": "P4/mmm", "property": "orbital make-up of the electronic states", "method": {"name": "r²SCAN, with Löwdin's projections of the states", "program": "our DFT code", "known_error": "In our tests on 61 crystals, our DFT code and VASP agreed within 0.05 eV on a centre and 1 point on a share nine times in ten, but another choice of orbitals often changes a share by 10 to 60% of itself, and typically moves a centre by 0.1 eV, or by 0.3 for an early metal's d and 0.7 for a metal's p."}, "notes": ["Our DFT code projects the states on free atoms' orbitals, made orthogonal by Löwdin's method, and our own script averages over energy, so counts and shares are approximate.", "A shell's centre is the mean energy of the middle 80% of its filled states, over all its element's atoms, and its marks are the means around their 10% and 90% points. Its count includes its share of the bonds, so a formally empty shell has one too.", "Energies are from the Fermi level, and states are counted down to −12 eV, or −17 for Y 4d. A shell may have gaps between its marks, so its centre is a mean and needn't be a level. Weight in a distant band can pull a mark far out, and the centre too.", "Densities of states are of both spins, and are converged to about 5%, except beside narrow peaks and in dips. Those at the Fermi level are averaged over about 0.1 eV, so beside a steep edge they take in its tail.", "The rest of the states lies in shells that aren't named, such as most elements' outer s, or in no orbital, as between the atoms. Most metals' empty p shells aren't projected on, so their neighbours' counts and shares take in part of that weight.", "The d shell of Y is wide enough to take in part of the neighbours' states, so its weight in the filled states and at the Fermi level can be too high.", "The remaining notes are on the crystal's structure and ground state.", "r²SCAN puts the magnetic metals Cr, Fe and Co too low in energy beside many of their compounds, so one that has been made can seem unstable, most of all where that element is among its competing phases.", "r²SCAN can give a metal moments that are too large, or that the real one lacks, and can choose the wrong order."], "structure": {"cell": {"a": 4.002, "c": 7.897}, "sites": [["Y", "1a", 0, 0, 0], ["Fe", "1b", 0, 0, 0.5], ["Pd", "1c", 0.5, 0.5, 0], ["Pd", "1d", 0.5, 0.5, 0.5], ["Pd", "4i", 0, 0.5, 0.2687]], "relaxed_in": "r²SCAN", "starting_structure": "a calculated one from the Alexandria database"}, "values": {"filled_shells": {"Y 4d": {"electrons_per_atom": 2.0, "centre_eV": -2.79, "lower_mark_eV": -4.6, "upper_mark_eV": -0.6}, "Fe 3d": {"electrons_per_atom": 6.3, "centre_eV": -4.09, "lower_mark_eV": -5.3, "upper_mark_eV": -1.2}, "Pd 4d": {"electrons_per_atom": 9.3, "centre_eV": -2.7, "lower_mark_eV": -4.5, "upper_mark_eV": -0.9}}, "states_at_the_fermi_level_per_eV_per_atom": 0.55, "mean_states_per_eV_per_atom_in_ranges_from_the_fermi_level": {"−1.5 to 0 eV": 1.14, "−0.3 to 0 eV": 0.84, "0 to 0.3 eV": 0.36, "0 to 1.5 eV": 0.53}, "shares_at_the_fermi_level_percent": {"Pd 4d": 62, "Fe 3d": 9, "Y 4d": 8, "the rest": 20}, "states_at_the_fermi_level_per_eV_per_atom_of_its_element": {"Y 4d": 0.36, "Fe 3d": 0.42, "Pd 4d": 0.46}}, "ground_state": {"method": "r²SCAN", "program": "our DFT code", "energy_above_hull_meV_per_atom": 31, "magnetic_order": "ferromagnetic"}, "notes_on_the_results": {"notes": ["Within 1.5 eV of the Fermi level the density of states, per eV and atom and averaged over about 0.1 eV, is highest (1.84) at the lower end of that range. Within 1.5 eV of the Fermi level it is lowest (0.21) at the upper end of that range."]}, "run_times": {"this_property": ["Our DFT code, r²SCAN single point with density of states (8 atoms, 405 k-points, 2,304-point k-mesh for the density of states, spin-polarised): 31 s on 16 vCPUs (AMD EPYC)."]}}